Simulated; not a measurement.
{"formula": "Pt7In", "space_group": "Fm-3m", "property": "orbital make-up of the electronic states", "method": {"name": "r²SCAN, with Löwdin's projections of the states", "program": "our DFT code", "known_error": "In our tests on 61 crystals, our DFT code and VASP agreed within 0.05 eV on a centre and 1 point on a share nine times in ten, but another choice of orbitals often changes a share by 10 to 60% of itself, and typically moves a centre by 0.1 eV, or by 0.3 for an early metal's d and 0.7 for a metal's p."}, "notes": ["Our DFT code projects the states on free atoms' orbitals, made orthogonal by Löwdin's method, and our own script averages over energy, so counts and shares are approximate.", "A shell's centre is the mean energy of the middle 80% of its filled states, over all its element's atoms, and its marks are the means around their 10% and 90% points. Its count includes its share of the bonds, so a formally empty shell has one too.", "Energies are from the Fermi level, and states are counted down to −12 eV, or −17 for In 5s and In 5p. A shell may have gaps between its marks, so its centre is a mean and needn't be a level. Weight in a distant band can pull a mark far out, and the centre too.", "Densities of states are of both spins, and are converged to about 5%, except beside narrow peaks and in dips. Those at the Fermi level are averaged over about 0.1 eV, so beside a steep edge they take in its tail.", "The rest of the states lies in shells that aren't named, such as most elements' outer s, or in no orbital, as between the atoms. Most metals' empty p shells aren't projected on, so their neighbours' counts and shares take in part of that weight.", "These states are calculated without spin–orbit coupling, which would split In 5p and Pt 5d."], "values": {"filled_shells": {"Pt 5d": {"electrons_per_atom": 9.0, "centre_eV": -3.3, "lower_mark_eV": -5.9, "upper_mark_eV": -0.8}, "In 5s": {"electrons_per_atom": 1.1, "centre_eV": -7.16, "lower_mark_eV": -9.4, "upper_mark_eV": -0.9}, "In 5p": {"electrons_per_atom": 2.2, "centre_eV": -4.99, "lower_mark_eV": -7.6, "upper_mark_eV": -1.8}}, "states_at_the_fermi_level_per_eV_per_atom": 1.21, "mean_states_per_eV_per_atom_in_ranges_from_the_fermi_level": {"−1.5 to 0 eV": 1.07, "−0.3 to 0 eV": 1.31, "0 to 0.3 eV": 0.9, "0 to 1.5 eV": 0.44}, "shares_at_the_fermi_level_percent": {"Pt 5d": 95, "In 5s": 1, "In 5p": 1, "the rest": 3}, "states_at_the_fermi_level_per_eV_per_atom_of_its_element": {"Pt 5d": 1.3, "In 5s": 0.14, "In 5p": 0.096}}, "structure": {"cell": {"a": 7.953}, "sites": [["Pt", "4a", 0, 0, 0], ["Pt", "24d", 0, 0.25, 0.25], ["In", "4b", 0.5, 0.5, 0.5]], "relaxed_in": "r²SCAN", "starting_structure": "a calculated one from the Alexandria database"}, "ground_state": {"method": "r²SCAN", "program": "our DFT code", "energy_above_hull_meV_per_atom": 1, "magnetic_order": "none"}, "notes_on_the_results": {"notes": ["Within 1.5 eV of the Fermi level the density of states, per eV and atom and averaged over about 0.1 eV, is highest (1.35) at −0.15 eV. Within 1.5 eV of the Fermi level it is lowest (0.15) at +1.35 eV."]}, "run_times": {"this_property": ["Our DFT code, r²SCAN single point with density of states (8 atoms, 8×8×8 k-mesh, 14×14×14 k-mesh for the density of states): 41 s on 4 vCPUs (Intel Xeon)."]}}